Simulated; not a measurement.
{"formula": "LaOBr", "space_group": "P4/nmm", "property": "relaxed structure and ground state", "method": {"name": "r²SCANh", "program": "dft", "in_general": "The crystal is relaxed with density functional theory in a plane-wave PAW code, using r²SCANh, a hybrid of r²SCAN with a tenth of exact exchange, with spin. DFT starts from a learned potential's guess (PET-MAD or PET-OMat) where that lies near the starting structure, and from the starting structure too where the guess goes far. A few collinear magnetic orders are tried wherever a moment survives, and the relaxation keeps the starting symmetry unless such an order lowers it. All this is at 0 K, for perfectly ordered crystals, without zero-point energy, spin–orbit coupling, a Hubbard U or long-range dispersion forces. Here r²SCAN relaxes each crystal first and searches its magnetic orders. r²SCANh then relaxes it again on a coarser k-mesh, and its energy is corrected to the usual mesh by the change that r²SCAN shows between the two. That leaves an error of about 2 meV per atom in an insulator, and up to 20 in a metal. Where both functionals give a crystal no moments and a gap of over 0.15 eV, and r²SCAN shows that the coarser mesh displaces its structure, that is corrected in the same way."}, "values": {"volume_Å3_per_atom": 21.78, "density_g_per_cm3": 5.97, "formation_energy_eV_per_atom": -3.342, "band_gap_eV": 5.17, "least_direct_gap_eV": 5.17, "magnetic_order": "none"}, "structure": {"origin_choice": 2, "cell": {"a": 4.137, "c": 7.636}, "sites": [["La", "2c", 0.25, 0.25, 0.157], ["O", "2a", 0.75, 0.25, 0], ["Br", "2c", 0.25, 0.25, 0.6426]], "relaxed_in": "r²SCANh", "starting_structure": "a measured one from the Crystallography Open Database", "before_relaxation": {"space_group": "P4/nmm", "origin_choice": 2, "cell": {"a": 4.159, "c": 7.392}, "sites": [["La", "2c", 0.25, 0.25, 0.1622], ["O", "2a", 0.75, 0.25, 0], ["Br", "2c", 0.25, 0.25, 0.6349]]}}, "measured": ["Measured at an unlisted temperature: a = 4.159 Å and c = 7.392 Å (Haeuseler and Jung, Materials Research Bulletin 21, 1291, 1986; COD 1530049). The relaxed volume is 2.2% larger. In the measured cell, the relaxed fractional coordinates put every atom within 0.06 Å of its measured place."], "notes_on_the_results": {"notes": ["Relaxed LaOBr: space group P4/nmm, 6 atoms in the primitive cell, 21.78 Å³ per atom, 5.97 g/cm³", "Neighbours: La has 4 O at 2.39 Å and 5 Br (4 at 3.30 and 1 at 3.71 Å) [1 more Br at 3.93 Å]. O has 4 La at 2.39 Å. Br has 5 La (4 at 3.30 and 1 at 3.71 Å). The shortest La–La distance is 3.78 Å.", "The strongest bonds, judged by their lengths, form a three-dimensional network, which would be layers without the La–Br bonds of 3.71 Å or more.", "Formation energy: −3.342 eV per atom, from double hcp La (space group P6_3/mmc), O₂ molecules and solid Br₂ (space group Cmce).", "Magnetism: no moments.", "r²SCAN had relaxed the crystal to 21.87 Å³ per atom.", "Band gap (r²SCANh): 5.17 eV, direct, at Γ. On this structure r²SCAN's gap is 4.30 eV, and direct."]}, "run_times": {"this_calculation": ["r²SCAN single point, 4 runs (6 atoms): from 4 s (32 k-points) to 9 s (64 k-points, spin-polarised) on 4 vCPUs (AMD EPYC), summing to 26 s.", "r²SCAN relaxation (6 atoms, 64 k-points, 6 steps): 6 s on 4 vCPUs (AMD EPYC).", "r²SCANh relaxation (6 atoms, 32 k-points, 4 steps): 10 s on 16 vCPUs (AMD EPYC).", "r²SCAN single point with band energies, 2 runs (6 atoms, 64 k-points): 4 s (bands at 7 k-points) and 6 s (bands at 63 k-points) on 4 vCPUs (AMD EPYC).", "r²SCANh single point with band energies (6 atoms, 75 k-points, bands at 1 k-point): 8 s on 16 vCPUs (AMD EPYC).", "Together these used 7.6 vCPU-minutes."]}}